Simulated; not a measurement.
{"material": "amorphous SiO₂/largely crystalline HfO₂ with an oxide layer of 50% Ba and 50% Li", "family": "dipole layers between amorphous silica and largely crystalline hafnia", "design": {"dopant": "Li", "codopant": "Ba", "share": 50}, "added_cations_1e14_per_cm2": {"Ba": 3.63, "Li": 3.63}, "method": "Learned potentials made this structure. NEP89 quenched the two films, and PET-MAD relaxed them, and then, with every mass set to 25 u, melted the middle of the stack at 5000 K, held it at 3200 K for 4.5 ps, cooled it to 1400 K in 9 ps and then to 100 K, and relaxed it. r²SCAN at 500 eV (PAW, Γ point, dipole correction) then relaxed it for up to 12 steps, towards 0.12 eV/Å. Atoms tagged 0 stayed where the potentials put them, and those tagged 2 moved as one body. The undoped stacks' and crystalline oxides' values were calculated beforehand in the DFT code, with the same PAW files. A threshold shift is the vacuum step of a blank, which is the same stack with a layer of HfO₂, less this stack's.", "check_against_measurements": "This method missed its check: for six elements, differences between mean shifts were 0.32 V off, where 0.25 was allowed and predicting no change gives 0.44. That supports a large change's direction, and not its size. The other quantities are unchecked. No measured shift was compared for Ba. No measured shift was compared for Li.", "limits": "There is no silicon channel, gate metal or fixed charge, and the layer was put at the interface by hand. The potentials have no explicit long-range electrostatics. PET-MAD's energies favour large dipoles more than r²SCAN's do, so it probably exaggerates differences between layers. The slab's free faces can set its gap. The melt's height is fixed by an assumed volume for each oxide, which the added thickness mostly repeats.", "note": "This is one small glass. Its step scatters from glass to glass by 0.6 to 1.2 V, depending on the layer, so only the mean of many is a prediction. A state's shares are as the DFT code divides it among the atoms, and another division would give other shares.", "zero_of_the_shifts": "The blank only adds HfO₂ to HfO₂, which should shift nothing, yet its vacuum step lies 0.26 ± 0.05 V from that of the stack with no layer, for an unknown cause. So the zero of these shifts is unsure by about that much, and those from the blank were mostly more negative than the measured ones.", "threshold_shift_of_all_cells_V": {"mean": -1.158, "standard_error": 0.077, "cells": 126, "mean_from_the_stack_with_no_layer": -0.893}, "r2SCAN": {"vacuum_step_hafnia_less_silica_eV": -1.218, "slab_gap_eV": 4.074, "highest_filled_state_shares": {"O": 0.93, "Si": 0.04, "Hf": 0.0, "Ba": 0.0, "Li": 0.04}, "lowest_empty_state_shares": {"O": 0.39, "Si": 0.0, "Hf": 0.61, "Ba": 0.0, "Li": 0.0}, "threshold_shift_V": -0.049, "largest_force_left_eV_per_angstrom": 0.116, "dopants": {"Ba": {"effective_coordination_number": 5.99, "oxygen_bond_angstrom": 2.752, "share_of_its_oxygens_on_Si": 0.52, "share_of_its_oxygens_on_Hf": 0.57}, "Li": {"effective_coordination_number": 2.86, "oxygen_bond_angstrom": 1.94, "share_of_its_oxygens_on_Si": 0.5, "share_of_its_oxygens_on_Hf": 0.6}}, "Si_O_Si_bridges": 44, "oxygens_on_one_Si": 9, "O_O_bonds": 0}, "structure_from_the_learned_potentials": {"cell_angstrom": [10.5, 10.5, 29.0], "elements": "O O Si O O O O O O Si Si O Si Si Si O O O Si O O O Si O O O Si Si O O Si O O O Si O Si O O Si O O O O O Si O Si O Si Si O O Si Si Si O O O O O Si O O O O Si Si O O O O Hf O O Hf Hf O O Hf O O O Hf O O O O O O O O O Hf O O O Hf Hf O O Hf O Hf O O Hf O Hf O Hf O O O Hf O Hf Hf O O O O O Hf Hf O Hf Hf Hf Hf O O O O O O Hf O O O O Hf O O Ba O O Li O O Li Li O O Ba Li Ba Ba", "tags": "01111011100000101111101111100001011011100010001001100011011011101101010121122121111122211211222211222111122221212111122222112112111111221122222211111111111111", "positions_angstrom": [[4.499, 5.243, 8.26], [1.654, 2.408, 10.144], [4.994, 6.447, 12.408], [10.391, 0.611, 17.549], [2.291, 3.552, 12.472], [5.368, 9.921, 8.089], [8.064, 8.319, 13.51], [8.774, 1.151, 10.682], [2.42, 8.599, 12.143], [0.792, 3.009, 8.91], [7.914, 2.068, 6.636], [8.447, 5.785, 8.769], [2.76, 0.124, 5.895], [0.438, 2.083, 6.125], [8.913, 7.881, 12.18], [2.792, 8.955, 5.482], [10.463, 7.804, 12.665], [9.565, 0.162, 12.996], [1.413, 8.13, 13.338], [8.52, 6.483, 11.561], [7.012, 0.282, 12.437], [0.823, 3.657, 5.74], [3.825, 9.116, 11.515], [5.742, 3.829, 10.149], [4.946, 8.103, 12.099], [7.944, 3.527, 11.577], [1.396, 2.404, 11.752], [3.788, 9.513, 8.283], [1.086, 4.467, 8.191], [6.609, 2.054, 5.63], [2.963, 7.455, 6.313], [1.754, 7.03, 14.433], [4.731, 3.863, 6.005], [6.006, 5.014, 12.571], [4.676, 5.028, 9.806], [4.02, 1.155, 5.477], [2.362, 5.0, 11.567], [1.218, 9.548, 14.178], [4.358, 0.09, 12.055], [8.201, 5.135, 7.312], [9.337, 1.757, 5.882], [6.716, 5.608, 6.743], [10.32, 2.811, 12.038], [8.079, 3.522, 7.34], [2.84, 0.066, 7.514], [6.01, 0.874, 8.505], [5.257, 6.29, 10.626], [5.057, 2.26, 6.163], [9.622, 5.495, 6.542], [9.151, 2.691, 10.895], [6.312, 3.739, 11.657], [3.342, 8.028, 7.79], [1.396, 0.926, 5.435], [5.08, 5.308, 6.73], [0.568, 0.392, 13.567], [8.074, 8.162, 15.128], [7.493, 1.018, 7.826], [1.55, 0.935, 12.369], [3.41, 5.878, 12.45], [1.676, 6.366, 6.33], [3.186, 4.613, 10.246], [5.69, 0.906, 11.706], [9.796, 3.283, 9.562], [4.261, 6.503, 5.932], [3.605, 9.386, 9.918], [8.086, 6.517, 15.346], [0.707, 5.04, 6.679], [8.489, 0.028, 11.81], [0.707, 1.94, 7.707], [0.87, 5.451, 11.369], [5.08, 1.998, 7.776], [8.643, 9.088, 11.115], [9.064, 4.832, 22.026], [2.087, 2.288, 19.628], [4.729, 7.433, 17.121], [3.812, 2.246, 23.131], [7.312, 2.246, 23.133], [6.636, 8.528, 15.841], [5.561, 6.195, 23.506], [0.099, 2.388, 16.408], [1.949, 10.35, 19.883], [7.66, 8.133, 18.452], [9.061, 10.284, 19.799], [9.118, 9.422, 17.848], [0.308, 8.969, 21.75], [9.065, 3.39, 23.555], [3.812, 8.968, 21.747], [5.626, 5.05, 19.85], [5.61, 0.068, 19.826], [3.816, 6.246, 21.548], [7.015, 2.706, 18.204], [7.282, 0.077, 17.668], [7.306, 8.967, 21.748], [9.056, 10.081, 22.033], [7.31, 6.248, 21.548], [9.057, 0.946, 23.506], [2.13, 5.096, 19.973], [0.547, 6.465, 19.316], [5.56, 10.085, 22.036], [7.316, 3.718, 21.74], [2.061, 3.388, 23.549], [0.26, 1.362, 19.516], [9.065, 5.533, 19.744], [6.006, 6.444, 15.884], [10.403, 8.056, 18.318], [0.312, 6.249, 21.546], [5.564, 4.834, 22.024], [5.56, 0.95, 23.512], [0.309, 7.492, 23.136], [9.004, 2.289, 19.986], [3.81, 7.492, 23.136], [0.154, 3.085, 18.321], [9.056, 8.636, 23.56], [5.463, 7.736, 19.588], [5.512, 4.014, 18.002], [2.3, 7.586, 19.194], [7.24, 6.478, 19.453], [0.31, 2.245, 23.13], [2.06, 6.193, 23.502], [3.814, 3.717, 21.738], [2.06, 0.946, 23.503], [0.308, 0.998, 21.547], [3.728, 5.14, 17.89], [7.45, 1.172, 19.454], [7.306, 7.492, 23.137], [0.918, 5.474, 17.7], [2.153, 3.827, 18.296], [2.06, 10.08, 22.031], [5.734, 9.058, 17.981], [3.852, 6.496, 19.418], [6.998, 5.574, 17.677], [4.153, 2.553, 18.289], [1.904, 3.173, 16.361], [9.078, 3.471, 15.779], [3.818, 0.998, 21.549], [2.06, 8.635, 23.559], [3.631, 0.855, 19.367], [9.231, 9.004, 15.849], [7.307, 0.998, 21.55], [0.312, 3.718, 21.736], [5.557, 8.639, 23.565], [2.064, 4.832, 22.024], [9.06, 6.195, 23.504], [5.563, 3.392, 23.551], [3.134, 4.862, 14.913], [5.646, 2.411, 12.354], [0.454, 1.473, 14.7], [9.836, 5.745, 10.046], [5.561, 4.332, 15.978], [5.981, 0.988, 10.116], [7.324, 6.476, 10.036], [8.664, 5.198, 16.626], [5.154, 6.61, 14.117], [4.033, 10.128, 17.774], [7.005, 1.907, 15.623], [9.005, 3.768, 18.954], [9.644, 5.077, 13.438], [2.052, 8.583, 16.772]]}, "structure_after_r2SCAN": {"cell_angstrom": [10.5, 10.5, 29.0], "elements": "O O Si O O O O O O Si Si O Si Si Si O O O Si O O O Si O O O Si Si O O Si O O O Si O Si O O Si O O O O O Si O Si O Si Si O O Si Si Si O O O O O Si O O O O Si Si O O O O Hf O O Hf Hf O O Hf O O O Hf O O O O O O O O O Hf O O O Hf Hf O O Hf O Hf O O Hf O Hf O Hf O O O Hf O Hf Hf O O O O O Hf Hf O Hf Hf Hf Hf O O O O O O Hf O O O O Hf O O Ba O O Li O O Li Li O O Ba Li Ba Ba", "tags": "01111011100000101111101111100001011011100010001001100011011011101101010121122121111122211211222211222111122221212111122222112112111111221122222211111111111111", "positions_angstrom": [[4.499, 5.243, 8.26], [1.668, 2.442, 10.146], [5.021, 6.502, 12.377], [10.43, 0.781, 17.512], [2.301, 3.622, 12.472], [5.368, 9.921, 8.089], [8.073, 8.414, 13.471], [8.798, 1.209, 10.679], [2.431, 8.655, 12.132], [0.792, 3.009, 8.91], [7.914, 2.068, 6.636], [8.447, 5.785, 8.769], [2.76, 0.124, 5.895], [0.438, 2.083, 6.125], [8.909, 7.944, 12.147], [2.792, 8.955, 5.482], [10.466, 7.892, 12.609], [9.576, 0.232, 12.988], [1.4, 8.209, 13.307], [8.538, 6.526, 11.557], [7.026, 0.325, 12.419], [0.823, 3.657, 5.74], [3.834, 9.165, 11.505], [5.784, 3.858, 10.142], [4.97, 8.154, 12.045], [7.955, 3.564, 11.613], [1.409, 2.467, 11.755], [3.788, 9.513, 8.283], [1.086, 4.467, 8.191], [6.609, 2.054, 5.63], [2.963, 7.455, 6.313], [1.712, 7.078, 14.381], [4.731, 3.863, 6.005], [5.979, 5.038, 12.573], [4.712, 5.046, 9.804], [4.02, 1.155, 5.477], [2.392, 5.056, 11.552], [1.221, 9.616, 14.159], [4.366, 0.135, 12.056], [8.201, 5.135, 7.312], [9.337, 1.757, 5.882], [6.716, 5.608, 6.743], [10.34, 2.89, 12.047], [8.079, 3.522, 7.34], [2.84, 0.066, 7.514], [6.01, 0.874, 8.505], [5.296, 6.32, 10.602], [5.057, 2.26, 6.163], [9.622, 5.495, 6.542], [9.167, 2.749, 10.916], [6.326, 3.775, 11.662], [3.342, 8.028, 7.79], [1.396, 0.926, 5.435], [5.08, 5.308, 6.73], [0.571, 0.472, 13.57], [8.092, 8.314, 15.092], [7.493, 1.018, 7.826], [1.567, 1.003, 12.377], [3.431, 5.952, 12.421], [1.676, 6.366, 6.33], [3.23, 4.623, 10.255], [5.702, 0.941, 11.698], [9.807, 3.313, 9.565], [4.261, 6.503, 5.932], [3.595, 9.421, 9.91], [8.11, 6.673, 15.333], [0.707, 5.04, 6.679], [8.507, 0.082, 11.798], [0.707, 1.94, 7.707], [0.909, 5.52, 11.333], [5.08, 1.998, 7.776], [8.65, 9.15, 11.079], [9.084, 5.075, 21.989], [2.104, 2.501, 19.596], [4.747, 7.63, 17.076], [3.832, 2.489, 23.094], [7.332, 2.49, 23.096], [6.658, 8.698, 15.792], [5.581, 6.438, 23.47], [0.121, 2.544, 16.376], [1.973, 10.566, 19.836], [7.683, 8.335, 18.421], [9.08, 10.488, 19.746], [9.141, 9.614, 17.797], [0.328, 9.212, 21.713], [9.085, 3.633, 23.518], [3.832, 9.211, 21.71], [5.634, 5.264, 19.815], [5.632, 0.28, 19.793], [3.836, 6.49, 21.511], [7.014, 2.902, 18.178], [7.306, 0.28, 17.613], [7.326, 9.21, 21.712], [9.077, 10.324, 21.996], [7.33, 6.491, 21.511], [9.078, 1.19, 23.469], [2.144, 5.31, 19.925], [0.556, 6.667, 19.268], [5.58, 10.328, 21.999], [7.337, 3.961, 21.703], [2.081, 3.631, 23.512], [0.278, 1.568, 19.478], [9.081, 5.735, 19.716], [6.032, 6.612, 15.855], [10.426, 8.257, 18.27], [0.332, 6.492, 21.51], [5.585, 5.078, 21.988], [5.581, 1.193, 23.475], [0.329, 7.734, 23.099], [9.018, 2.49, 19.947], [3.831, 7.736, 23.099], [0.166, 3.276, 18.273], [9.076, 8.879, 23.524], [5.48, 7.946, 19.549], [5.517, 4.21, 17.981], [2.319, 7.785, 19.146], [7.253, 6.683, 19.415], [0.33, 2.488, 23.093], [2.08, 6.436, 23.466], [3.834, 3.96, 21.701], [2.08, 1.189, 23.466], [0.328, 1.241, 21.51], [3.738, 5.337, 17.84], [7.469, 1.369, 19.416], [7.327, 7.735, 23.1], [0.912, 5.673, 17.654], [2.157, 4.027, 18.253], [2.08, 10.323, 21.994], [5.756, 9.251, 17.938], [3.866, 6.702, 19.373], [7.007, 5.769, 17.645], [4.161, 2.75, 18.249], [1.919, 3.334, 16.323], [9.093, 3.609, 15.719], [3.838, 1.241, 21.512], [2.08, 8.878, 23.522], [3.653, 1.066, 19.331], [9.243, 9.173, 15.799], [7.328, 1.241, 21.513], [0.332, 3.961, 21.699], [5.577, 8.882, 23.528], [2.084, 5.075, 21.988], [9.081, 6.438, 23.468], [5.583, 3.635, 23.514], [3.183, 4.971, 14.886], [5.645, 2.446, 12.342], [0.471, 1.558, 14.699], [9.854, 5.793, 10.04], [5.586, 4.492, 15.956], [5.988, 1.011, 10.108], [7.345, 6.522, 10.035], [8.664, 5.33, 16.593], [5.192, 6.72, 14.075], [4.064, 10.34, 17.732], [6.967, 2.106, 15.584], [9.019, 3.966, 18.919], [9.803, 5.223, 13.484], [2.096, 8.762, 16.732]]}, "run_times": ["melt and quench of 2 cells with the learned potential PET-MAD, 64 runs (158 atoms): 1,966 to 4,964 s each on 4 vCPUs (AMD EPYC, Intel Xeon).", "r²SCAN relaxation, 126 runs (158 atoms): 101 to 1,729 s each on 16 vCPUs (AMD EPYC, Intel Xeon).", "HSE06 single point, 4 runs (158 atoms): 410 to 620 s each on 16 vCPUs (AMD EPYC)."]}